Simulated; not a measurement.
{"formula": "MnCoRhGa", "space_group": "F-43m", "property": "surface energy and work function", "of": {"face": "(1 1 0)", "termination": "MnCoRhGa, with MnCoRhGa at 2.09 Å beneath it as cut"}, "method": {"name": "r²SCAN on a slab", "program": "dft", "known_error": "In our r²SCAN tests on four faces of Fe and Ni, work functions were 0.25 to 1.0 eV too low, and Fe's mean surface energy matched measurement; other magnets' are untested."}, "notes": ["The slab was started in the crystal's magnetic order, and no other was tried at the face.", "The surface stress is rough: in our test on one face of a metal, it went from 0.8 to 1.9 N/m with the mesh and the thickness.", "The moments are sizes, for each element's outermost atoms, however deep those lie. Each is within a sphere whose radius is about 0.4 of its atom's shortest bond, so a change in that bond at the face changes the value by that alone.", "The cut breaks 16.1 Co–Rh (2.94 to 2.99 Å), 16.1 Mn–Ga (2.95 to 2.97 Å), 8.0 Co–Ga (2.56 Å), 8.0 Mn–Co (2.56 Å), 8.0 Mn–Rh (2.58 Å) and 8.0 Rh–Ga (2.55 Å) bonds per nm², for the two new faces together.", "The slab is bare and stoichiometric. A learned potential (PET-OMat) chose its cut and starting positions, from which r²SCAN relaxed it. A reconstruction may have been missed, and no other thickness was tried.", "The remaining notes are on the crystal's structure and ground state.", "r²SCAN puts the magnetic metals Cr, Fe and Co too low in energy beside many of their compounds, so one that has been made can seem unstable, most of all where that element is among its competing phases.", "r²SCAN can give a metal moments that are too large, or that the real one lacks, and can choose the wrong order."], "caution": "The crystal's structure or ground state is in some doubt; see the notes after the results.", "structure": {"cell": {"a": 5.927}, "sites": [["Mn", "4a", 0, 0, 0], ["Co", "4c", 0.25, 0.25, 0.25], ["Rh", "4d", 0.75, 0.75, 0.75], ["Ga", "4b", 0.5, 0.5, 0.5]], "relaxed_in": "r²SCAN", "starting_structure": "a calculated one from the Materials Cloud three-dimensional crystals database, as copied in the data set Massive Atomic Diversity", "slab": {"atoms": 40, "thickness_A": 10.5, "surface_cell": {"a": 7.24, "b": 7.29, "gamma": 70.7}}}, "values": {"surface_energy_J_per_m2": 1.89, "work_function_eV": 4.66, "tensile_surface_stress_averaged_over_directions_N_per_m": 1.9, "outer_atoms_move_out_from_slab_middle_A": {"Ga": 0.04, "Rh": -0.09, "Mn": 0.07, "Co": -0.1}, "moment_within_spheres_of_topmost_atoms_μB": {"Mn": 3.94, "Co": 1.68}, "their_moment_within_spheres_in_the_crystal_μB": {"Mn": 3.67, "Co": 1.47}}, "ground_state": {"method": "r²SCAN", "program": "dft", "energy_above_hull_meV_per_atom": 42, "magnetic_order": "antiferromagnetic"}, "notes_on_the_results": {"notes": ["The remaining notes are on the crystal's structure and ground state.", "In its magnetic order, a distortion strains the crystal by up to 0.5% and shifts atoms by up to 0.03 Å, which is averaged out in the structure that is given."]}, "run_times": {"this_property": ["The learned potential PET-OMat, first guess at the structure, which DFT may not use (8 atoms): 7 s on 4 vCPUs (AMD EPYC).", "The learned potential PET-OMat, screening and relaxations of candidate slabs, 3 runs (at most 96 atoms): from 32 s (1 face) to 65 s (7 faces) on 16 vCPUs (AMD EPYC), summing to 2.2 min.", "r²SCAN relaxation in a fixed cell, 4 runs (spin-polarised, cell with vacuum): from 29 s (16 atoms, 81 k-points, 5 steps) to 2.2 min (32 atoms, 45 k-points, 5 steps) on 16 vCPUs (AMD EPYC), summing to 6.2 min.", "r²SCAN single point, 8 runs (spin-polarised): from 37 s (16 atoms, 169 k-points, cell with vacuum) to 4.4 min (32 atoms, 104 k-points, cell with vacuum) on 16 vCPUs (AMD EPYC), summing to 14 min.", "Together these used 6.1 vCPU-hours.", "These runs were for 4 cuts of its faces together."]}}